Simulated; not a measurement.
{"material": "amorphous Zr₂Al₂O₇", "defect": "Zr in place of Al", "method": "These results are calculated by density functional theory, in the hybrid HSE06 unless a key names another functional. The film is modelled by 6 periodic cells, with no surface, which were chosen from 8 for a low energy and a wide gap. First the learned potential PET-MAD-S 1.6 quenched them from the melt at about 60 K/ps, with springs to keep hot anions from pairing. r²SCAN then aged each by keeping whichever of over 100 local disturbances lowered it, and r²SCAN+rVV10 relaxed it to zero stress. Plain r²SCAN then relaxed its atoms once more. Each site is a random Al atom of a cell. The film only relaxes about the defect, and isn't melted or annealed with it, so an impurity that was there during growth may be bonded otherwise. Our plane-wave PAW DFT code relaxed each charge at fixed volume and spin, first in r²SCAN (500 eV) from distorted starts and from the neighbouring charges' structures, and then in HSE06 (450 eV) from the best of those, at Γ. Spin–orbit coupling and zero-point motion are left out. Charged cells have Kumagai and Oba's correction, and vertical levels that of Gake et al., both in our own code, with the film's dielectric constants from perturbation theory in r²SCAN, at Γ in one to three of its cells.", "known_error": "In our tests, mostly on vacancies, H and main-group guests in oxides and nitrides, a site's thermodynamic level in HSE06 moved by 0.05 eV in VASP at the same structures (root mean square), by 0.2 in a cell four times as large, and by 0.2 with 60% more starts, which moved a mean of six sites by 0.1. Most hardly moved, and a few by 1 eV or more. Those starts moved HSE06's vertical levels by 0.4 eV, and formation energies in both HSE06 and r²SCAN by 0.2, apart from two sites in Si₃N₄. Where we compared them, HSE06's gaps of such cells lay from about 1.5 eV under measured ones (SiO₂ and AlN) to about 1 over (Nb₂O₅), so whether a level near an edge is in a real film's gap isn't settled.", "check_against_measurements": "In HSE06, eleven vertical levels in amorphous oxides were 0.9 eV from measured absorption, photoemission and detrapping energies (root mean square), which misses our bar of 0.6, though an absorption also has the attraction that these leave out. The error in a change was 1.2 eV, against 2.1 for predicting none. HSE06's thermodynamic levels in two silicate glasses failed against redox potentials in melts: under 80% of pairs were in order, and changes were worse than predicting none. A melt compensates each charge and these cells don't, and the errors follow the defect's charge, by about 1 eV for each unit.", "definitions": "A level is the Fermi level at which two relaxed charges are equal in energy, whatever barrier lies between them. A vertical level keeps the atoms of its first charge, and has no attraction between electron and hole. Each method's edges are its own highest filled and lowest empty levels of the same cell with nothing added. They can be tail states, and they and the film's own traps can lie on the miscoordinated atoms that a fast quench leaves. U is the level at which a charge gains an electron less that at which it loses one. It is given only at sites where every carrier is on or beside the defect, and the spin on the Zr changes in both steps with no bond between anions made or broken, so its mean needn't be the difference of the mean levels. A carrier counts as spread if under about half of it lies in a sphere of 15 atoms' volume. So small a cell can't hold a shallow, hydrogen-like state. A state with no unpaired electron is spin-restricted. Each method has its own state of each charge, which is the lowest that it found, except that one with a spread carrier has to be 0.7 eV lower to count, and one with a carrier trapped elsewhere 0.5 eV. Charges that weren't tried can be lower, as the film itself can trap further carriers. A bond is any contact within 0.45 Å of the covalent radii's sum that no third atom bridges at over 80°. Formation energies have the Fermi level at the method's own valence edge, and exchange atoms with ω-Zr and fcc Al. They leave out what the glass itself gained, where undoing the defect shows a gain. If the Zr held all the change, its formal valence would be the charge plus 3. An atom's spin or share is that in its Voronoi cell.", "charges_tried": ["+1", "0", "−1"], "site": "5 of 6", "place_angstrom": [9.0, 5.16, 4.29], "bonds_of_the_Al_that_was_there_in_r2scan": "O at 1.76, O at 1.77, O at 1.79, O at 1.79 Å", "the_host_cells_atoms_by_number_of_bonds_in_r2scan": {"Al": {"4": 6, "5": 8, "6": 6}, "O": {"2": 1, "3": 45, "4": 22, "5": 2}, "Zr": {"5": 1, "6": 5, "7": 12, "8": 2}}, "structure_before_relaxing_made_from_the_r2scan_host": {"lattice_angstrom": [[10.869, -0.009, 0.049], [-0.009, 10.993, -0.006], [0.049, -0.006, 10.431]], "positions_angstrom": {"Al1": [4.54, 2.2, 2.85], "Al2": [7.23, 6.58, 1.4], "Al3": [8.77, 4.85, 7.53], "Al4": [7.01, 7.08, 8.87], "Al5": [2.07, 6.8, 0.19], "Al6": [7.71, 7.57, 6.02], "Al7": [2.4, 2.73, 5.15], "Al8": [10.61, 6.17, 1.85], "Al9": [3.78, 3.19, 8.09], "Al10": [0.81, 1.35, 6.95], "Al11": [2.2, 9.69, 9.17], "Al12": [6.32, 4.21, 2.94], "Al13": [1.89, 7.08, 7.37], "Al14": [0.9, 4.27, 7.18], "Al15": [6.48, 4.08, 9.86], "Al16": [10.73, 0.27, 9.33], "Al17": [2.63, 1.6, 0.32], "Al18": [6.86, 0.26, 3.56], "Al19": [4.09, 6.06, 8.89], "O20": [10.3, 10.08, 3.22], "O21": [1.22, 5.75, 6.29], "O22": [7.69, 0.36, 1.95], "O23": [5.91, 7.18, 5.48], "O24": [10.47, 1.78, 8.33], "O25": [1.42, 1.98, 3.73], "O26": [4.53, 3.98, 2.56], "O27": [4.63, 10.39, 7.67], "O28": [9.18, 8.86, 5.87], "O29": [0.25, 7.78, 7.9], "O30": [10.21, 2.39, 2.43], "O31": [8.55, 1.32, 4.14], "O32": [1.42, 8.1, 5.55], "O33": [4.32, 8.1, 2.23], "O34": [5.29, 10.44, 3.0], "O35": [7.63, 3.9, 8.44], "O36": [5.32, 7.36, 8.68], "O37": [1.88, 6.07, 2.02], "O38": [0.51, 9.73, 10.02], "O39": [10.82, 4.63, 1.04], "O40": [3.54, 6.63, 4.18], "O41": [6.42, 0.64, 5.35], "O42": [9.19, 2.91, 10.43], "O43": [3.74, 6.48, 6.97], "O44": [0.26, 7.19, 0.34], "O45": [8.87, 6.48, 2.0], "O46": [2.47, 8.55, 0.35], "O47": [7.41, 9.53, 4.18], "O48": [6.85, 8.86, 7.02], "O49": [2.08, 10.28, 2.38], "O50": [0.95, 1.31, 10.34], "O51": [6.52, 2.17, 9.91], "O52": [3.2, 10.86, 10.04], "O53": [3.78, 2.18, 9.52], "O54": [10.35, 4.6, 8.26], "O55": [3.42, 3.81, 6.41], "O56": [3.84, 1.22, 1.6], "O57": [3.95, 1.98, 4.45], "O58": [6.32, 2.14, 3.16], "O59": [8.75, 4.31, 5.85], "O60": [2.49, 1.23, 6.31], "O61": [0.74, 2.95, 6.05], "O62": [5.01, 1.94, 7.36], "O63": [8.09, 3.92, 3.42], "O64": [10.67, 5.2, 3.64], "O65": [2.02, 3.2, 0.94], "O66": [2.32, 4.39, 4.16], "O67": [6.96, 5.92, 10.2], "O68": [0.12, 7.64, 2.97], "O69": [9.61, 9.98, 8.11], "O70": [7.2, 0.06, 8.56], "O71": [9.12, 0.4, 10.19], "O72": [4.91, 4.48, 8.81], "O73": [3.83, 6.16, 0.27], "O74": [8.26, 1.65, 6.8], "O75": [1.89, 3.52, 8.45], "O76": [9.44, 9.06, 1.13], "O77": [2.25, 6.23, 8.94], "O78": [1.17, 10.76, 7.96], "O79": [8.04, 6.51, 7.5], "O80": [5.61, 10.26, 0.19], "O81": [6.89, 3.91, 1.23], "O82": [6.0, 4.2, 4.88], "O83": [10.73, 0.31, 5.83], "O84": [6.07, 6.02, 2.65], "O85": [2.76, 8.61, 7.89], "O86": [4.41, 9.47, 5.24], "O87": [7.09, 8.33, 1.95], "O88": [8.47, 6.82, 4.56], "O89": [7.97, 8.31, 9.63], "Zr90": [5.14, 0.71, 9.17], "Zr91": [10.55, 0.92, 3.88], "Zr92": [4.37, 0.57, 5.95], "Zr93": [3.9, 10.02, 1.46], "Zr94": [7.96, 10.5, 6.7], "Zr95": [8.28, 1.89, 8.83], "Zr96": [4.37, 5.26, 5.45], "Zr97": [0.68, 9.19, 1.63], "Zr98": [0.15, 9.37, 6.51], "Zr99": [9.99, 8.29, 9.5], "Zr100": [1.05, 3.66, 2.59], "Zr101": [7.61, 10.09, 0.36], "Zr102": [0.35, 3.29, 9.92], "Zr103": [8.88, 8.44, 3.13], "Zr104": [4.71, 8.46, 6.99], "Zr105": [7.42, 2.65, 5.23], "Zr106": [8.27, 2.4, 1.75], "Zr107": [3.98, 5.94, 2.19], "Zr108": [5.53, 8.5, 3.76], "Zr109": [1.43, 6.46, 4.34], "Zr110": [9.0, 5.16, 4.29]}}, "gap_in_hse06_ev": 4.98, "gap_in_r2scan_ev": 3.8, "levels": [{"charges": "+1/0", "above_valence_edge_in_hse06_ev": 4.36, "below_conduction_edge_in_hse06_ev": 0.62, "above_valence_edge_in_r2scan_ev": 3.54}, {"charges": "0/−1", "above_valence_edge_in_hse06_ev": 4.54, "below_conduction_edge_in_hse06_ev": 0.43, "above_valence_edge_in_r2scan_ev": 3.76}], "vertical_levels": [{"from_charge": "0", "to_charge": "+1", "above_valence_edge_in_hse06_ev": 2.98, "below_conduction_edge_in_hse06_ev": 2.0}, {"from_charge": "−1", "to_charge": "0", "above_valence_edge_in_hse06_ev": 3.38, "below_conduction_edge_in_hse06_ev": 1.6}], "u_by_charge_in_hse06_ev": {"0": 0.18}, "states_in_hse06": [{"charge": "+1", "unpaired_electrons": 0, "lowest_of_the_charges_tried_at_fermi_levels": "below 4.36 eV", "formation_energy_in_r2scan_ev": -2.08, "correction_included_in_hse06_ev": 0.31, "bonds_of_the_added_Zr": "O at 1.95, O at 1.96, O at 1.97, O at 2.00, O at 2.29 Å", "unpaired_electrons_tried_in_either_method": [0], "starts": {"HSE06": 1, "r²SCAN": 7}, "largest_force_ev_per_angstrom": 0.027, "relaxed_positions_of_atoms_that_moved_over_0.15_angstrom": {"Al12": [6.26, 4.03, 2.85], "O28": [9.15, 8.94, 6.02], "O45": [8.89, 6.33, 2.12], "O49": [2.14, 10.15, 2.43], "O63": [8.02, 3.69, 3.35], "O64": [10.82, 5.2, 3.6], "O71": [9.1, 0.56, 10.3], "O84": [6.11, 5.88, 2.65], "O88": [8.38, 7.05, 4.58], "Zr106": [8.3, 2.27, 1.57], "Zr110": [8.92, 5.22, 4.13]}}, {"charge": "0", "unpaired_electrons": 1, "carriers": "on or beside the defect", "lowest_of_the_charges_tried_at_fermi_levels": "above 4.36 eV and below 4.54 eV", "formation_energy_in_r2scan_ev": 1.46, "bonds_of_the_added_Zr": "O at 1.95, O at 2.00, O at 2.03, O at 2.03, O at 2.36 Å", "atoms_with_most_spin": [{"atom": "Zr110", "spin": 0.36}, {"atom": "Zr109", "spin": 0.23, "from_the_added_atom_angstrom": 3.4, "bonds": "O at 2.08, O at 2.08, O at 2.15, O at 2.21, O at 2.25, O at 2.29, O at 2.43 Å"}], "unpaired_electrons_tried_in_either_method": [1], "starts": {"HSE06": 1, "r²SCAN": 8}, "largest_force_ev_per_angstrom": 0.01, "relaxed_positions_of_atoms_that_moved_over_0.15_angstrom": {"Al6": [7.66, 7.69, 6.11], "O28": [9.14, 8.92, 6.0], "O39": [10.92, 4.65, 0.93], "O40": [3.54, 6.49, 4.25], "O45": [8.86, 6.37, 2.1], "O59": [8.59, 4.27, 5.9], "O63": [8.07, 3.71, 3.38], "O64": [10.78, 5.14, 3.38], "O66": [2.19, 4.31, 4.07], "O88": [8.22, 7.11, 4.52], "Zr96": [4.5, 5.35, 5.55], "Zr106": [8.27, 2.31, 1.62], "Zr110": [8.97, 5.33, 4.21]}}, {"charge": "−1", "unpaired_electrons": 0, "carriers": "on or beside the defect", "lowest_of_the_charges_tried_at_fermi_levels": "above 4.54 eV", "formation_energy_in_r2scan_ev": 5.22, "correction_included_in_hse06_ev": -0.09, "bonds_of_the_added_Zr": "O at 1.95, O at 2.01, O at 2.03, O at 2.10, O at 2.44 Å", "other_minima": [{"uncorrected_energy_over_this_in_hse06_ev": -0.07, "unpaired_electrons": 2, "carriers": "some trapped elsewhere in the film"}], "unpaired_electrons_tried_in_either_method": [0, 2], "starts": {"HSE06": 2, "r²SCAN": 11}, "largest_force_ev_per_angstrom": 0.024, "relaxed_positions_of_atoms_that_moved_over_0.15_angstrom": {"Al6": [7.67, 7.71, 6.11], "O21": [1.4, 5.75, 6.4], "O23": [5.91, 7.18, 5.66], "O28": [9.13, 8.95, 6.0], "O39": [10.92, 4.66, 0.85], "O40": [3.79, 6.53, 4.26], "O59": [8.57, 4.25, 5.92], "O63": [8.1, 3.69, 3.38], "O64": [10.72, 5.07, 3.27], "O66": [2.21, 4.37, 4.03], "O88": [8.18, 7.12, 4.51], "Zr96": [4.58, 5.38, 5.6], "Zr107": [3.89, 5.83, 2.32], "Zr109": [1.1, 6.35, 4.45], "Zr110": [9.0, 5.36, 4.28]}}]}